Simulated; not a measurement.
{"formula": "Mn2Au8Ga", "space_group": "C2/m", "property": "Mössbauer parameters", "of": {"nucleus": "197Au"}, "method": {"name": "r²SCAN", "program": "dft", "known_error": "Those of linear gold(I) were 11 to 38% too small, and those of square-planar gold(III) up to 1.9 mm/s off, most of all where the measured one is near zero. These runs use the DFT code's usual PAW data, as the ground state did."}, "notes": ["The hyperfine field rests on the calculated magnetic order, leaves out its orbital and dipolar parts, which can be as large, and isn't given as a value. It has hardly been tested at this nucleus, and may be several times off.", "Spin–orbit coupling is left out, which can move the gradients at and beside Au. In our tests it moved some heavy elements' by next to nothing, and Bi's in Bi₂Se₃ by over half.", "The gradients are those of the magnetic state, whose order, uneven filling of the orbitals or slight distortion can give a site a gradient or an asymmetry that the structure's symmetry forbids.", "The remaining notes are on the crystal's structure and ground state.", "r²SCAN can give a metal moments that are too large, or that the real one lacks, and can choose the wrong order."], "caution": "Some of these results are doubtful; see the notes after them.", "structure": {"cell": {"a": 14.541, "b": 4.15, "c": 6.492, "beta": 107.37}, "sites": [["Mn", "4i", 0.2776, 0, 0.3576], ["Au", "4i", 0.0984, 0, 0.4453], ["Au", "4i", 0.1789, 0, 0.9101], ["Au", "4i", 0.3566, 0, 0.8076], ["Au", "4i", 0.4556, 0, 0.2726], ["Ga", "2a", 0, 0, 0]], "relaxed_in": "r²SCAN", "starting_structure": "a calculated one from the Alexandria database"}, "values": {"sites": {"Au1": {"isomer_shift_mm_per_s": null, "quadrupole_splitting_mm_per_s": 0.81, "Vzz_1e21_V_per_m2": 7.3, "asymmetry": 0.54, "Vzz_axis": "at 50° to its shortest bond (to Mn)", "contact_hyperfine_field_T": null}, "Au2": {"isomer_shift_mm_per_s": null, "quadrupole_splitting_mm_per_s": -0.28, "Vzz_1e21_V_per_m2": -2.57, "asymmetry": 0.32, "Vzz_axis": "along b", "contact_hyperfine_field_T": null}, "Au3": {"isomer_shift_mm_per_s": null, "quadrupole_splitting_mm_per_s": -1.18, "Vzz_1e21_V_per_m2": -10.4, "asymmetry": 0.63, "Vzz_axis": "at 51° to its shortest bond (to Mn)", "contact_hyperfine_field_T": null}, "Au4": {"isomer_shift_mm_per_s": null, "quadrupole_splitting_mm_per_s": -0.67, "Vzz_1e21_V_per_m2": -6.01, "asymmetry": 0.53, "Vzz_axis": "at 56° to its shortest bond (to Mn)", "contact_hyperfine_field_T": null}}}, "ground_state": {"method": "r²SCAN", "program": "dft", "energy_above_hull_meV_per_atom": 45, "magnetic_order": "antiferromagnetic"}, "notes_on_the_results": {"notes": ["The parameters are for atoms at rest. Velocities are for the γ ray of 77.3 keV. The splitting has the sign of eQVzz, for the ground level's tabulated quadrupole moment Q of +547 mb (Stone, IAEA, INDC(NDS)-0833, 2021). A site's number counts its element's sites in the structure's order.", "At Au1 the isomer shift comes out as +1.32 mm/s.", "At Au1 the calculation gives a contact hyperfine field of size 41.3 T.", "At Au2 the isomer shift comes out as +0.67 mm/s.", "At Au2, a coarser mesh of k-points changes the quadrupole splitting by 0.02 mm/s.", "At Au2 the calculation gives a contact hyperfine field of size 71.6 T.", "At Au3 the isomer shift comes out as +1.26 mm/s.", "At Au3 the calculation gives a contact hyperfine field of size 2.2 T.", "At Au4 the isomer shift comes out as +0.41 mm/s.", "At Au4 the calculation gives a contact hyperfine field of size 36.8 T.", "By Löwdin's projections in the DFT code, Au1's d orbitals hold 9.72 electrons, and dxy + dx²−y² − (dxz + dyz)/2 − dz² is 0.00, with z along the axis of Vzz; Au3's d orbitals hold 9.72 electrons, and dxy + dx²−y² − (dxz + dyz)/2 − dz² is −0.01, with z along the axis of Vzz; Au4's d orbitals hold 9.74 electrons, and dxy + dx²−y² − (dxz + dyz)/2 − dz² is −0.01, with z along the axis of Vzz. These counts move charge from anions to cations, so they compare only between sites with like neighbours, and to about 0.03 electron. A positive imbalance makes Vzz more positive, but uneven p orbitals, which aren't counted, often outweigh it.", "The isomer shift is against a source in Pt, from the density at the nucleus by a straight line that is fitted to the measured shifts of 12 sites. It misses those by nearly a fifth of their range, so the shift isn't given as a value.", "The remaining notes are on the crystal's structure and ground state.", "Against the structure on which the magnetic orders were first compared, the lowest one's relaxation strains the crystal by up to 1.4% and shifts atoms by up to 0.11 Å."]}, "run_times": {"this_property": ["r²SCAN single point with electric field gradients (22 atoms, 576 k-points, spin-polarised): 5.8 min on 16 vCPUs (Intel Xeon).", "r²SCAN single point with electric field gradients on a coarser k-mesh as a check (22 atoms, 240 k-points, spin-polarised): 3.7 min on 16 vCPUs (Intel Xeon).", "r²SCAN single point (22 atoms, 288 k-points, spin-polarised): 2.3 min on 16 vCPUs (Intel Xeon).", "Together these used 3.2 vCPU-hours."]}}